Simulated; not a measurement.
{"formula": "Ca2PbZrO6", "space_group": "R3", "property": "band gap", "method": {"name": "HSE06, without phonons or spin–orbit coupling, but for the values that name the coupling", "program": "dft", "known_error": "In our tests on 150 semiconductors to which it gave 1 to 4 eV, HSE06 missed the measured gap by 0.3 eV on average, and was up to about 1 eV too narrow in ionic ones."}, "notes": ["HSE06's band edges were sought on its k-mesh, at points where the ground state's bands lie at or near their edges, and where its own levels pointed to a narrower gap. So a place that symmetry doesn't fix is usually taken from those bands, and is only rough.", "The change that spin–orbit coupling makes to the gap is from HSE06 made self-consistent with it.", "Coordinates of k are in the reciprocal axes of the conventional cell."], "values": {"band_gap_eV": 4.0, "gap_type": "indirect", "valence_top_at": "near k = (0.36, −0.23, 0.78)", "conduction_bottom_at": "zone-boundary point k = (0, 0.5, 1)", "least_direct_gap_eV": 4.15, "least_direct_gap_at": "zone-boundary point k = (0, 0.5, 1)", "band_gap_with_spin_orbit_eV": 4.01, "least_direct_gap_with_spin_orbit_eV": 4.17}, "structure": {"cell": {"a": 5.704, "c": 14.548}, "sites": [["Ca", "3a", 0, 0, 0], ["Ca", "3a", 0, 0, 0.4997], ["Pb", "3a", 0, 0, 0.2222], ["Zr", "3a", 0, 0, 0.7223], ["O", "9b", 0.067, 0.7226, 0.7892], ["O", "9b", 0.0712, 0.3599, 0.2916]], "relaxed_in": "r²SCAN", "starting_structure": "a calculated one from the Alexandria database"}, "ground_state": {"method": "r²SCAN", "program": "dft", "energy_above_hull_meV_per_atom": 25, "band_gap_eV": 3.0, "band_gap_with_spin_orbit_eV": 3.01, "magnetic_order": "none"}, "run_times": {"this_property": ["HSE06 single point with band energies, 2 runs (10 atoms): 11 s (3×3×3 k-mesh, bands at 2 k-points) and 19 s (4×4×4 k-mesh, bands at 1 k-point) on 16 vCPUs (Intel Xeon).", "HSE06+SOC single point with band energies (10 atoms, 3×3×3 k-mesh, bands at 2 k-points): 2.5 min on 16 vCPUs (Intel Xeon).", "Together these used 47 vCPU-minutes."]}}